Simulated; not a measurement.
{"formula": "CaV2O4", "space_group": "P2_1/c", "property": "band gap", "method": {"name": "HSE06, without phonons or spin–orbit coupling", "program": "dft", "known_error": "In our tests on seven magnetic oxides of Ti or V, HSE06's gap was 0.9 to 2.2 eV wider than the measured one."}, "notes": ["Whether the gap is direct is judged in the zone of the magnetic cell, which is twice as large as the crystal's primitive cell and folds its bands.", "Excitations within a partly filled d shell can absorb light far below this gap.", "The remaining notes are on the crystal's structure and ground state.", "r²SCAN+U can choose the wrong magnetic order, or give one to a crystal that really has none.", "With a U, an order of the d orbitals can distort a crystal far more than it really does."], "structure": {"cell": {"a": 3.021, "b": 10.671, "c": 9.198, "beta": 90.84}, "sites": [["Ca", "4e", 0.2404, 0.154, 0.244], ["V", "4e", 0.2499, 0.1118, 0.5664], ["V", "4e", 0.2563, 0.6048, 0.581], ["O", "4e", 0.2225, 0.2188, 0.9782], ["O", "4e", 0.2484, 0.5725, 0.0819], ["O", "4e", 0.2583, 0.5253, 0.3835], ["O", "4e", 0.271, 0.6632, 0.7907]], "relaxed_in": "r²SCAN+U (U = 1 eV on V)", "starting_structure": "a measured one from the Crystallography Open Database"}, "values": {"band_gap_eV": 2.71, "gap_type": "indirect", "least_direct_gap_eV": 2.82, "sizes_of_the_largest_moments_within_atomic_spheres_μB": {"V": 1.51}}, "measured": ["Measured on CaV2O4 (calcium ferrite type, Pnma): optical gap 0.07 eV (polycrystal, optical conductivity).", "Measured on CaV2O4 (calcium ferrite type, Pnma): optical gap 0.07 eV (polycrystal, onset of interband conductivity, optical conductivity).", "Measured on CaV2O4 (Pnma): optical gap 0.07 eV (onset of optical conductivity, optical conductivity from reflectivity).", "Measured: ordered moment 1.06 μB (antiferromagnetic low-temperature phase, for V, neutron powder diffraction).", "Measured: ordered moment 1.3 μB (low-temperature monoclinic distorted CaFe2O4 type, single crystal, for V, 4.2 K, zero-field 51V NMR)."], "ground_state": {"method": "r²SCAN+U", "program": "dft", "energy_above_hull_meV_per_atom": 0, "band_gap_eV": 1.28, "magnetic_order": "antiferromagnetic"}, "notes_on_the_results": {"notes": ["The remaining notes are on the crystal's structure and ground state.", "The crystal's relaxation began in space group Pnma with 28 atoms in the primitive cell, and didn't keep that symmetry.", "Only estimates put some other structures of this formula higher, so one may still be lower. They rest partly on stored DFT results in the DFT code's r²SCAN+U, and partly on structures that a learned potential relaxed, and DFT didn't."]}, "run_times": {"this_property": ["HSE06 single point with band energies (56 atoms, 12 k-points, bands at 3 k-points, spin-polarised): 11 min on 32 vCPUs (AMD EPYC)."]}}